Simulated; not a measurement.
{"formula": "SrScAsO", "space_group": "Pmc2_1", "property": "electric field gradients and quadrupole couplings", "method": {"name": "r²SCAN", "program": "dft", "known_error": "In our tests on 74 crystals, 83 quadrupole couplings of various elements lay typically 10% from the measured ones, and within 25% four times in five, though small ones can be far off."}, "notes": ["The gradients are for atoms at rest. Vzz is the tensor's principal value of largest size. A coupling is the size of eQVzz/h, for the isotope's tabulated quadrupole moment Q (Stone, IAEA, INDC(NDS)-0833, 2021).", "The remaining notes are on the crystal's structure and ground state.", "The gap in r²SCAN is typically 20 to 30% too narrow, by our tests."], "caution": "Some of these results are doubtful; see the notes after them.", "structure": {"cell": {"a": 4.547, "b": 6.989, "c": 6.239}, "sites": [["Sr", "2a", 0, 0.2118, 0], ["Sc", "2b", 0.5, 0.3942, 0.3922], ["As", "2a", 0, 0.238, 0.5073], ["O", "2b", 0.5, 0.3673, 0.0684]], "relaxed_in": "r²SCAN", "starting_structure": "a calculated one from the Open Quantum Materials Database"}, "values": {"sites": {"Sr": {"Vzz_1e21_V_per_m2": -2.92, "asymmetry": 0.97, "isotope": "87Sr", "quadrupole_coupling_size_MHz": 21.5, "highest_NQR_line_MHz": 3.3}, "Sc": {"Vzz_1e21_V_per_m2": -6.49, "asymmetry": 0.59, "isotope": "45Sc", "quadrupole_coupling_size_MHz": 34.5, "highest_NQR_line_MHz": 7.12}, "As": {"Vzz_1e21_V_per_m2": 2.59, "asymmetry": 0.09, "Vzz_axis": "at 70° to its shortest bond (to Sc)", "isotope": "75As", "quadrupole_coupling_size_MHz": 19.5, "highest_NQR_line_MHz": 9.77}, "O": {"Vzz_1e21_V_per_m2": -0.76, "asymmetry": 0.62, "isotope": "17O", "quadrupole_coupling_size_MHz": 0.471, "highest_NQR_line_MHz": 0.133}}}, "ground_state": {"method": "r²SCAN", "program": "dft", "energy_above_hull_meV_per_atom": 126, "magnetic_order": "none"}, "notes_on_the_results": {"notes": ["Among the atoms of As, Vzz lies along 2 different directions.", "By Löwdin's projections, As's p orbital along the axis of Vzz holds 1.40 electrons, and the two across it 1.41 each on average. These counts move charge from anions to cations, so they compare only between sites with like neighbours, and to about 0.03 electron. In our tests an imbalance of under 0.2 electron followed the gradient poorly.", "Where the asymmetry is near 1, Vzz's sign and axis say little."]}, "run_times": {"this_property": ["r²SCAN single point with electric field gradients (8 atoms, 200 k-points): 16 s on 4 vCPUs (AMD EPYC).", "r²SCAN single point (8 atoms, 200 k-points): 22 s on 4 vCPUs (AMD EPYC).", "Together these used 2.5 vCPU-minutes."]}}